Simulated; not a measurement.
{"formula": "Rb2ThF6", "space_group": "P-62m", "property": "point defect", "of": {"defect": "interstitial F"}, "method": {"name": "r²SCAN supercell at one k-point, searched from several starting structures in PBEsol, relaxed in VASP, given its energies by single points in our DFT code, corrected for its size, and set against HSE06's band edges", "program": "VASP 6.6.1 for the supercells' structures, with our DFT code for their energies, our DFT code for the band edges and the permittivity, and pydefect 0.10.1 for the correction", "known_error": "This sort of defect wasn't checked systematically, but donors' levels deeper than 0.1 eV were 0.4 eV from measured ones on average, and anion vacancies' 0.6 eV; formation energies were 0.5 eV off for Schottky and Frenkel pairs, nearly all in halides, and a like calculation of neutral oxygen vacancies was 0.8 eV off. All those tests but the oxygen vacancies' had VASP's energies for the supercells, and not our DFT code's. The cells weren't relaxed again in our DFT code, which would usually change the energies only slightly. A capture's relaxation and emission peak are more sensitive to that."}, "notes": ["Charges from +1 to −1 were calculated, in a supercell of 54 atoms whose images lie 10.3 Å apart. There, at one mean-value k-point, away from Γ, VASP relaxed nine defect structures with PBEsol, and then, with r²SCAN, the best at each charge that the defect held. A relaxation stops, often at its first step in the second functional, once it is predicted to gain under 4 meV more in the first or 8 meV in the second, and that gain is counted. One that runs out of steps may have up to 50 meV left. The size correction (after Kumagai and Oba) uses a static permittivity of 5.9 to 11.5 by axis.", "The remaining notes are on the crystal's structure and ground state.", "The gap of a halide in r²SCAN is typically 25 to 35% too narrow, by our tests."], "caution": "Some of these results are doubtful; see the notes after them.", "structure": {"cell": {"a": 6.854, "c": 3.837}, "sites": [["Rb", "2c", "1/3", "2/3", 0], ["Th", "1b", 0, 0, 0.5], ["F", "3f", 0.2201, 0, 0], ["F", "3g", 0.6657, 0, 0.5]], "relaxed_in": "r²SCAN", "starting_structure": "a measured one from the Crystallography Open Database"}, "values": {"host_band_gap_eV": 8.72, "stable_charges": [1, 0, -1], "transition_levels": [{"charges": "+1/0", "above_valence_band_eV": 1.22, "below_conduction_band_eV": 7.5}, {"charges": "0/-1", "above_valence_band_eV": 2.18, "below_conduction_band_eV": 6.55}], "formation_energy_with_fermi_level_at_valence_band_top_eV": {"+1": 0.44, "0": 1.66, "-1": 3.83}, "formation_energy_with_fermi_level_in_mid_gap_eV": -0.53, "growth_for_these_energies": {"favours_the_defect": "most", "chemical_potentials_from_elements_at_0_K_eV": {"F": -1.09}, "in_equilibrium_with": ["F₂ gas at 1000 K and 1 bar"]}, "opposite_growth": {"chemical_potentials_from_elements_at_0_K_eV": {"F": -5.82}, "in_equilibrium_with": ["elemental Rb", "elemental Th"], "adds_to_formation_energy_eV": 4.72}, "unpaired_electrons": {"+1": 0, "0": 1, "-1": 0}, "capture_of_a_carrier": {"charge_before": 0, "captures": "electron", "zero_phonon_line_eV": 6.55, "relaxation_energy_eV": 2.82, "mean_phonon_energy_meV": null, "huang_rhys_factor": null, "classical_barrier_to_nonradiative_capture_eV": null, "emission_peak_if_radiative_eV": 3.73, "emission_width_at_300_K_eV": 1.02}}, "ground_state": {"method": "r²SCAN", "program": "our DFT code", "energy_above_hull_meV_per_atom": 0, "magnetic_order": "none"}, "notes_on_the_results": {"notes": ["Aligned by the mean electrostatic potential, HSE06's valence-band top lies 1.05 eV below r²SCAN's, and its conduction-band bottom 0.54 eV above r²SCAN's, whose gap is 7.13 eV with the supercell's settings. These values leave out spin–orbit coupling, which narrows the ground state's gap by 0.04 eV. Unless it is said below, a deep level stays put while those edges move, so its depth changes by that edge's shift.", "The formation energies and levels are from single points in our DFT code with r²SCAN, at the same k-point, on the structures that VASP relaxed: the perfect cell's and the defect's at charges of +1, 0 and −1. The elements' energies are our DFT code's too, as the chemical potentials are. The structures, the spins, the orbitals that decide which states count and the relaxation that follows a capture are VASP's. So are r²SCAN's own gap and band edges above, and the energy by which the perfect crystal traps a carrier, which therefore compares only roughly with the energies here.", "At a charge of −1, it has 1 Th at 2.24 Å, 5 F at 2.40 to 2.64 Å and 3 Rb at 2.82 to 2.86 Å. At a charge of 0, with one unpaired electron and 87% of the atoms' spin on two F, it has 2 F at 1.96 to 2.20 Å. At a charge of +1, it has 2 F at 1.64 to 1.83 Å.", "From its element at 0 K, whatever else that would form, it costs 1.09 eV less.", "At a charge of 0 the defect can capture an electron from the conduction-band bottom, which frees 6.55 eV. The atoms then move, and give 2.82 eV to phonons, so the emission peaks at 3.73 eV. Of that relaxation, 0.57 eV is the correction for the cell's size, mostly for the ions' polarisation beyond it. The motion and its forces are only those within the cell. By the forces that set off that motion, the phonons' mean energy is 49 meV, and so the Huang–Rhys factor is 57. That makes the band 0.88 eV wide at half its height in the cold, and 1.02 eV at 300 K. The two states' parabolas cross 1.2 eV up, which is the classical barrier to capture without light. Any error in HSE06's gap passes into these energies. The atoms' path between the two charges isn't known, so the phonons' energy, the Huang–Rhys factor and the barrier can't be trusted. The electron is taken from its band's edge, though by this method it first traps itself in this crystal, by 1.18 eV, which would lower the zero-phonon line by as much. In our tests in GaN, this method's emission peaks were 0.15 to 0.9 eV too low.", "Much of the conduction-band bottom lies on Th, whose 5f levels r²SCAN misplaces, so the defect's levels are less sure than usual.", "F₂ is taken as no richer than at 1000 K and 1 bar, and all else is at 0 K. With the Fermi level less than 4.89 eV below the conduction-band bottom its energy is below zero, so it would form until it had pushed the Fermi level back.", "By this method, the last hole at a charge of +1 is bound hardly more deeply, if at all, than one that traps itself in the perfect crystal, which gains 1.81 eV with its self-interaction avoided. So it may belong or pass to the host, and that charge may not be stable. Each charge's spin was chosen at a k-point that splits degenerate levels, and in PBEsol unless another came close there, so a higher one may be the true one. Only its likeliest places were calculated, so a lower one may have been missed. Only the nearest neighbours are listed, so longer bonds may be left out. HSE06 often makes so wide a gap too narrow, by a few tenths of an eV or, in the widest, by over 2 eV, so levels may lie further from one edge or both than is given, and one just inside the true gap may be missed. The edges' error also passes into the formation energies of charged states, and of those with a shallow or localised carrier."]}, "run_times": {"this_property": ["Our DFT code, r²SCAN single point (9 atoms, 96 k-points): 7 s on 4 vCPUs (AMD EPYC).", "Our DFT code, HSE06 single point with band energies (9 atoms, 45 k-points, bands at 3 k-points): 20 s on 16 vCPUs (AMD EPYC).", "Our DFT code, r²SCAN single point with band energies (9 atoms, 200 k-points, bands at 4 k-points): 10 s on 4 vCPUs (AMD EPYC).", "Our DFT code, r²SCAN DFPT Γ-point phonons, permittivity and Born charges with their ground state (9 atoms, 96 k-points, further k-points of its own for the field's response): 19 s on 16 vCPUs (AMD EPYC).", "pydefect, finite-size charge corrections, 11 runs: 1 to 2 s each on 4 vCPUs (AMD EPYC), summing to 21 s.", "Our DFT code, r²SCAN single point, 4 runs (1 k-point): from 16 s (55 atoms, charged cell) to 29 s (55 atoms, spin-polarised) on 4 vCPUs (Intel Xeon), summing to 82 s.", "Its runs, timed or not, include those on the perfect crystal, and any on an element, but not those behind its hull of competing phases."]}}